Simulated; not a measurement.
{"formula": "ScCrV2O6", "space_group": "P1", "property": "orbital make-up of the electronic states", "method": {"name": "r²SCAN+U (U = 1 eV on Cr and 1 eV on V), with Löwdin's projections of the states", "program": "our DFT code", "known_error": "In our tests on eleven compounds of Cr to Ni, VASP's U, which acts on other orbitals than our DFT code's, gave the d states 1 to 9 points more of the valence edge, in one made the lowest empty state another band's, and moved the d states' centre up by up to 0.4 eV and the anion's p down by up to 0.6 in the five where those were compared, while another choice of orbitals often changes a share by 10 to 60% of itself."}, "notes": ["Our DFT code projects the states on free atoms' orbitals, made orthogonal by Löwdin's method, and our own script averages over energy, so counts and shares are approximate.", "A shell's centre is the mean energy of the middle 80% of its filled states, over all its element's atoms, and its marks are the means around their 10% and 90% points. Its count includes its share of the bonds, so a formally empty shell has one too.", "What a shell has below the lowest energy that is counted, as in the 2s bands of N, O and F, is left out, so its count can be short.", "Energies are from the valence-band top, and states are counted down to −12 eV. A shell may have gaps between its marks, so its centre is a mean and needn't be a level. Weight in a distant band can pull a mark far out, and the centre too.", "The U lowers the filled states of the shell that it acts on and raises the empty ones, so these figures depend on its size.", "The shares of the highest filled and the lowest empty state are means over any states that are degenerate with them. Those within 0.3 eV can differ, since a flatter band nearby can outweigh that state.", "The rest of the states lies in shells that aren't named, such as most elements' outer s, or in no orbital, as between the atoms. Most metals' empty p shells aren't projected on, so their neighbours' counts and shares take in part of that weight.", "The d shell of Sc is wide enough to take in part of the neighbours' states, so its weight in the filled states can be too high.", "The remaining notes are on the crystal's structure and ground state.", "In our tests on oxides, the gap in r²SCAN with a U missed measured ones by 0.5 eV on average, and was about as often too wide as too narrow.", "r²SCAN+U can choose the wrong magnetic order, or give one to a crystal that really has none.", "With a U, an order of the d orbitals can distort a crystal far more than it really does."], "caution": "The crystal's structure or ground state is in some doubt; see the notes after the results.", "structure": {"cell": {"a": 5.076, "b": 5.089, "c": 5.47, "alpha": 90.7, "beta": 117.23, "gamma": 119.34}, "sites": [["Sc", "1a", 0, 0, 0], ["Cr", "1a", 0.9767, 0.4901, 0.4682], ["V", "1a", 0.5745, 0.2934, 0.8683], ["V", "1a", 0.5851, 0.7991, 0.3888], ["O", "1a", 0.0801, 0.891, 0.6669], ["O", "1a", 0.0946, 0.6878, 0.1859], ["O", "1a", 0.4634, 0.575, 0.6787], ["O", "1a", 0.4947, 0.4118, 0.1834], ["O", "1a", 0.7668, 0.0966, 0.1741], ["O", "1a", 0.7726, 0.1966, 0.6693]], "relaxed_in": "r²SCAN+U (U = 1 eV on Cr and 1 eV on V)", "starting_structure": "a calculated one from the Alexandria database"}, "values": {"filled_shells": {"Sc 3d": {"electrons_per_atom": 1.2, "centre_eV": -4.66, "lower_mark_eV": -6.3, "upper_mark_eV": -2.1}, "Cr 3d": {"electrons_per_atom": 4.1, "centre_eV": -3.03, "lower_mark_eV": -6.0, "upper_mark_eV": -1.2}, "V 3d": {"electrons_per_atom": 3.1, "centre_eV": -2.35, "lower_mark_eV": -5.9, "upper_mark_eV": -0.1}, "O 2p": {"electrons_per_atom": 5.0, "centre_eV": -4.31, "lower_mark_eV": -6.1, "upper_mark_eV": -2.5}}, "shares_within_0.3_eV_of_the_valence_band_top_percent": {"V 3d": 75, "O 2p": 19, "Cr 3d": 2, "Sc 3d": 1, "the rest": 2}, "shares_within_0.3_eV_of_the_conduction_band_bottom_percent": {"V 3d": 81, "O 2p": 10, "Sc 3d": 3, "Cr 3d": 3, "the rest": 2}, "shares_of_the_highest_filled_state_percent": {"V 3d": 74, "O 2p": 21, "Cr 3d": 2, "Sc 3d": 1, "the rest": 2}, "shares_of_the_lowest_empty_state_percent": {"V 3d": 81, "O 2p": 9, "Cr 3d": 4, "Sc 3d": 3, "the rest": 2}}, "ground_state": {"method": "r²SCAN+U", "program": "our DFT code", "energy_above_hull_meV_per_atom": 34, "magnetic_order": "antiferromagnetic"}, "notes_on_the_results": {"notes": ["The remaining notes are on the crystal's structure and ground state.", "The crystal's relaxation began in space group R3 with 10 atoms in the primitive cell, and didn't keep that symmetry.", "Against the structure on which the magnetic orders were first compared, the lowest one's relaxation strains the crystal by up to 1.2% and shifts atoms by up to 0.06 Å.", "The electrons with a U may settle in several states, and this is the lowest that a search found in this cell."]}, "run_times": {"this_property": ["Our DFT code, r²SCAN+U single point with density of states (20 atoms, 108 k-points, 1,092-point k-mesh for the density of states, spin-polarised): 8.9 min on 16 vCPUs (AMD EPYC)."]}}